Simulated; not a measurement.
{"formula": "Ru9Zn7Sb8", "space_group": "Fm-3m", "property": "dilute substitutional solute", "of": {"solute": "W"}, "method": {"name": "r²SCAN supercell, relaxed in a fixed cell and corrected for its strain", "program": "dft", "known_error": "In pure non-magnetic metals, plain r²SCAN missed 22 measured heats of solution by 0.13 eV on average and up to 0.5, 32 changes of volume by 0.6 Å³ and up to 3.8, with transition metals' the worst, and 18 bindings with a vacancy by 0.07 eV and up to 0.2, and all three heats at saturation were 0.3 to 0.7 eV too high; no compound was checked."}, "notes": ["One atom of W took the place of one of Sb or Zn or Ru in a supercell of 96 atoms that repeats every 11.9 Å, and the atoms were relaxed in the fixed cell. Each of six unlike sites was calculated.", "An element's sites are numbered in the order in which the structure lists them.", "The values leave out spin–orbit coupling."], "values": {"replaces": "Sb", "site": ["Sb", "8c", 0.25, 0.25, 0.25], "heat_of_solution_from_its_element_eV": -0.13, "chemical_potential_of_the_replaced_atom_for_that_heat_from_its_element_eV": -0.47, "heat_of_solution_at_saturation_eV": 0.24, "change_of_volume_Å3_per_solute_atom": -5.4}, "structure": {"cell": {"a": 11.904}, "sites": [["Ru", "4a", 0, 0, 0], ["Ru", "32f", 0.3765, 0.3765, 0.3765], ["Zn", "4b", 0.5, 0.5, 0.5], ["Zn", "24d", 0, 0.25, 0.25], ["Sb", "8c", 0.25, 0.25, 0.25], ["Sb", "24e", 0.2263, 0, 0]], "relaxed_in": "r²SCAN", "starting_structure": "a measured one from the Crystallography Open Database"}, "ground_state": {"method": "r²SCAN", "program": "dft", "energy_above_hull_meV_per_atom": 0, "magnetic_order": "none"}, "notes_on_the_results": {"notes": ["Its heat of solution on Sb1 is −0.13 eV, counted from bcc W (space group Im-3m), so dissolving it gives off heat. That is for the growth of the host that favours the solute most, with a chemical potential, counted from the element at 0 K, of −0.47 eV for Sb, in equilibrium with elemental Ru and solid RuZn₃ from the Materials Project. The heat would be −0.04 eV on Zn1, 1.14 eV on Zn2, 1.56 eV on Ru2, 1.58 eV on Sb2 and 2.38 eV on Ru1, in the growth that favours each. So those differences needn't be site preferences. The W prefers the site of Sb1 to that of Zn1 by 0.13 eV where the host is grown poorest in Sb, the site of Sb1 to that of Zn1 by 0.05 eV where it is poorest in Zn, and the site of Sb1 to that of Zn1 by 0.07 eV where it is poorest in Ru. At saturation the heat on Sb1 is 0.24 eV, with chemical potentials, counted from the elements at 0 K, of −0.27 eV for W and −0.37 eV for Sb, in equilibrium with solid RuSb₂ from the Materials Project, solid RuZn₃ from the Materials Project and solid WRu₂Zn from the Materials Project. The higher the heat at saturation, the less dissolves.", "With the W on Sb1, relaxing moves the nearest atoms: 4 Ru by 0.09 Å inwards; 6 Zn by 0.04 Å inwards. The W stays on the site, and as nearest neighbours has 4 Ru at 2.52 Å and 6 Zn at 2.94 Å. By the cell's stress and the host's bulk modulus, each atom of W would shrink the crystal by 5.4 Å³, or 31% of a mean atom's volume. The W has next to no moment.", "On Zn1 the W would change the volume by +6.7 Å³, has next to no moment, and has 8 Ru at 2.56 Å. On Zn2 it would change the volume by +1.9 Å³, has a moment of 0.31 μB, and has 4 Ru at 2.57 Å and 6 Sb at 3.00 Å. On Ru2 it would change the volume by +7.1 Å³, has next to no moment, and has 4 Zn at 2.52 to 2.73 Å, 3 Ru at 2.60 Å and 4 Sb at 2.81 to 2.90 Å. On Sb2 it would change the volume by +0.4 Å³, has next to no moment, and has 5 Ru at 2.43 to 2.57 Å and 4 Zn at 2.89 Å.", "No site between the atoms was calculated. Each cell was relaxed again after the W had been pushed 0.3 Å off its place, so that no symmetry could hold it. That gained no more than 0.02 eV. A lower form may still have been missed. Zero-point motion and the entropy of vibrations are left out."]}, "run_times": {"this_property": ["Choice of a supercell: 2 s on 16 vCPUs (AMD EPYC).", "r²SCAN single point, 15 runs: from 12 s (24 atoms, 500 k-points) to 5.5 min (96 atoms, 5×5×5 k-mesh, spin-polarised) on 16 vCPUs, summing to 35 min.", "r²SCAN relaxation in a fixed cell, 20 runs (96 atoms, 3×3×3 k-mesh): from 35 s (5 steps) to 10 min (9 steps) on 16 vCPUs, summing to 77 min.", "Together these used 30 vCPU-hours.", "Its runs, timed or not, include those on the perfect crystal, but not any shared ones behind its elements' energies and its competing phases."]}}